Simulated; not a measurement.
{"property": "core-level binding energies and their shifts (XPS)", "surface": "bare Si(100), with buckled dimers (p(2×2))", "species": "HCl (hydrogen chloride), after a reaction on the surface. It is split into Cl (bonded to the surface's Si) and H (bonded to the surface's Si). Within the adsorbate 1 Cl–H bond opened.", "structure_from": "r²SCAN+rVV10 in our DFT code relaxed it, after a search with a learned potential. That search was for the whole adsorbate and met this product on the way, so other products may lie lower, and the barrier to it wasn't calculated. In that functional it lies at -2.93 eV from the clean slab and the free adsorbate.", "series": ["Core levels of the products of the adsorption of the hydrides of Si, P, S and Cl on bare Si(100), with buckled dimers (p(2×2)), changing the element", "Core levels of the products of the adsorption of the hydrogen halides on bare Si(100), with buckled dimers (p(2×2)), changing the halogen", "Core levels of the products of the adsorption of chlorinating gases on bare Si(100), with buckled dimers (p(2×2)), changing the gas", "Core levels of the products of the adsorption of HCl on the bare (100) faces of group IV, changing the crystal", "Core levels of the products of the adsorption of HCl on Si(100), changing how the surface is ended"], "slab": "The slab was cut from the bulk crystal, with 7 atomic layers and an H-capped back. The lowest 2 layers and their H are held. Here its cell has 56 Si, 17 H and Cl in all, on 1.18 nm², which makes 0.85 of the added species per nm². The p(2×2) buckling stands in for the real face's closely related c(4×2).", "definition": "A binding energy is the energy that takes one electron out of that atom's core shell, with the other electrons relaxed and the nuclei held, as in the main line of an X-ray photoelectron spectrum (XPS). It counts from the clean face's vacuum level, with the substrate's own lines held where they are on the clean face, as spectra are aligned in practice. A measured spectrum counts from the sample's Fermi level, and so lies several eV lower, so it's the distances between the lines here, the substrate's included, that compare with one. A shift is this line less the other, so that a positive one is a higher binding energy. Its initial-state part is the change in the depth of the shell's Kohn–Sham level without a hole, and its final-state part is the rest, which is negative where the hole is better screened. Satellites, multiplets and vibrations are left out.", "method": "Plane-wave PAW DFT in VASP 6.6.1, in r²SCAN, HSE06 and PBEsol, all on that one structure, with a cutoff of 450 eV, real-space projectors, Gaussian smearing of 0.05 eV, a shifted 2×2 mesh, and the Coulomb kernel cut off across the vacuum. The PAW files are Si_GW, H and Cl_GW. Each energy is the difference of two self-consistent total energies, with and without the hole (ΔSCF). The hole is spherical and has no spin, and the rest of the core is frozen. The runs have no spin. The electron leaves the slab. Our own classical correction turns the thin slab, with a hole in every cell, into a thick solid with one hole. It treats the hole as a charge in a layered dielectric (after Komsa and Pasquarello, Phys. Rev. Lett. 110, 095505, 2013), whose permittivity is the slab's own answer to a field in r²SCAN. With a hole the bands' fillings are held, with few or no empty bands, so VASP's warnings of too few bands and of their order are expected. The energy is minimised until a step gains under 3 meV, or for at most 16 steps (twice, if those still gain over 30), in PBEsol from the ground state's orbitals, and then in each other functional from the last one's. That aims at the state which grows out of the ground state, though where the hole pulls an empty level down, electrons can drift into it. HSE06 took one point of that mesh, plus r²SCAN's change from there to the whole mesh. Charges are Bader's, from critic2, and count the hole's own. They're only a rough guide to a shift, since a hole makes its atom's basin swell, and the border between two atoms of one element moves easily. So a species' gain of Bader electrons overstates what the hole draws from the slab, most of all where its atom is bonded to the surface. A bond here is a distance within about 0.4 Å of the sum of two covalent radii.", "scale": "The calculation gives only differences, so each functional is made to match one measured line of each element, which no shift depends on: Cl 2p3/2 at 207.39 eV in HCl gas (as given by Beach, 1985); Si 2p3/2 at 107.1 eV in SiH4 gas (our estimate from the 107.3 eV that Ozaki et al., 2016 give for Si 2p, which we take for the doublet's centre).", "known_errors": "Our lab check was on bare and ended faces of Si, Ge, diamond and SiC, small organic molecules on Si and Ge, and bare III–V faces. r²SCAN missed 31 measured shifts between two lines of one element in one sample by 0.12 eV on average, or 25% of their mean size (HSE06 by 0.12 eV and PBEsol by 0.14 eV), and by 0.6 at most, and had the right sign in 24 of the 25 of 0.2 eV or more. It missed 6 distances between lines of unlike elements by 0.17 eV on average, or 0.06% (HSE06 by 0.16 eV and PBEsol by 0.24 eV), and by 0.3 at most. In a change of those from one species or surface to another it missed by 0.23 eV, or 25% of the changes' mean size. That met our own marks. On the molecules by which we chose the PAW files, r²SCAN's shifts differed on average from those of all-electron PySCF, whose whole core relaxes, by 0.09 eV for Cl (3%; 7 molecules; 0.03 eV in the final-state part alone) and 0.18 eV for Si (7%; 6 molecules; 0.11 eV in the final-state part alone). In tests on a few insulators and semiconductors, a line moved by 0.03 eV on average and 0.16 at most with the holes twice as far apart, at the same coverage (21 holes, in PBEsol); by 0.03 eV on average and 0.10 at most with a thicker slab (9 holes, in PBEsol); by 0.01 eV on average and 0.08 at most with a finer k-mesh (15 holes, in PBEsol); by 0.03 eV on average and 0.13 at most with a cutoff of 600 eV and exact projectors (9 holes, in r²SCAN). No shift of a surface species from a free molecule was checked against measurements, and such a one also has the error of the face's vacuum level. The lines are for this coverage, and include the field of the species in the other cells. In three PBEsol tests outside metals, a quarter of the coverage moved a line by 0.14 to 0.37 eV, or 14 to 27% of the species' change to the vacuum level. A line also depends on its structure: bonds 0.02 Å shorter moved one molecule's Hf 4f by 0.22 eV.", "substrate": {"about": "Its own lines are of a hole on one atom near the clean slab's middle, which is only 4 Å under its outermost atoms, moved by their initial-state shifts to the mean of that element's atoms there.", "binding_energy_eV": {"Si 2p3/2": {"r²SCAN": 104.24, "HSE06": 104.29, "PBEsol": 104.34}}, "standard_deviation_of_those_atoms'_levels_in_r²SCAN_eV": {"Si": 0.17}, "electronic_permittivity_in_the_slab's_middle_in_r²SCAN": 12.4, "change_of_the_vacuum_level_from_the_clean_face's_in_r²SCAN_eV": 0.07}, "lines": [{"line": "Cl 2p3/2", "atom": "Cl1", "which_is": "Cl, bonded to Si of the surface", "atoms_like_it_with_itself": 1, "bond_lengths_ang": {"surface Si": [2.08]}, "height_over_the_clean_face's_outermost_heavy_atom_ang": 1.6, "binding_energy_eV": {"r²SCAN": 204.01, "HSE06": 203.95, "PBEsol": 203.96}, "shifts": [{"from": "free HCl's Cl bonded to H", "eV": {"r²SCAN": -3.38, "HSE06": -3.44, "PBEsol": -3.43}, "initial-state_part_in_r²SCAN_eV": -0.17, "final-state_part_in_r²SCAN_eV": -3.21}], "in_r²SCAN": {"bader_charge_without_and_with_the_hole_e": [-0.76, -0.02], "species'_gain_of_bader_electrons_with_the_hole": 0.26, "correction_for_the_hole's_images_already_included_eV": 2.57}}, {"line": "Si 2p3/2", "atom": "Si2", "which_is": "surface Si bonded to 3 Si, and to Cl of the species", "atoms_like_it_with_itself": 1, "bond_lengths_ang": {"Si": [2.36, 2.36, 2.41], "species Cl": [2.08]}, "height_over_the_clean_face's_outermost_heavy_atom_ang": -0.3, "binding_energy_eV": {"r²SCAN": 105.07, "HSE06": 105.13, "PBEsol": 105.1}, "shifts": [{"from": "the substrate's own line", "eV": {"r²SCAN": 0.82, "HSE06": 0.83, "PBEsol": 0.76}, "initial-state_part_in_r²SCAN_eV": 0.58, "final-state_part_in_r²SCAN_eV": 0.24}], "in_r²SCAN": {"bader_charge_without_and_with_the_hole_e": [0.68, -0.52], "correction_for_the_hole's_images_already_included_eV": 2.31}}, {"line": "Si 2p3/2", "atom": "Si3", "which_is": "surface Si bonded to H and 3 Si", "atoms_like_it_with_itself": 1, "bond_lengths_ang": {"H": [1.49], "Si": [2.36, 2.36, 2.41]}, "height_over_the_clean_face's_outermost_heavy_atom_ang": -0.3, "binding_energy_eV": {"r²SCAN": 104.58, "HSE06": 104.64, "PBEsol": 104.62}, "shifts": [{"from": "the substrate's own line", "eV": {"r²SCAN": 0.34, "HSE06": 0.35, "PBEsol": 0.28}, "initial-state_part_in_r²SCAN_eV": 0.11, "final-state_part_in_r²SCAN_eV": 0.23}], "in_r²SCAN": {"bader_charge_without_and_with_the_hole_e": [0.76, -0.69], "correction_for_the_hole's_images_already_included_eV": 2.3}}], "agreement_of_the_functionals": {"shifts_whose_sign_they_agree_on": 3, "shifts_whose_sign_they_disagree_on": 0, "their_mean_span": "0.07 eV, or 4% of the shifts' mean size"}, "clean_face's_top_atoms'_binding_energies_in_r²SCAN_eV": ["Si bonded to 3 Si, 0.0 Å deep: 103.74", "Si bonded to 4 Si, 1.5 Å deep: 104.27", "Si bonded to 3 Si, 0.7 Å deep: 104.46"], "structure": {"about": "In Å, with z along the outward normal. The atoms with lines are numbered, and the rest of the species and the slab's nearest atoms follow.", "cell_ang": [[10.872, 0.0, 0.0], [0.0, 10.872, 0.0], [0.0, 0.0, 21.0]], "atoms": ["Cl1 0.00 0.00 0.00", "Si2 -0.53 0.53 -1.94", "Si3 -2.23 2.23 -1.88", "H -2.61 2.61 -0.49", "Si 1.25 1.55 -3.10", "Si -1.55 -1.26 -3.10", "Si -4.04 1.38 -3.13", "Si -1.38 4.04 -3.13", "Si -2.75 0.06 -4.63", "Si -0.06 2.75 -4.63"]}, "run_times": ["the ground state of a slab in VASP, in PBEsol and then r²SCAN, with its answer to a field (74 atoms): 334 s on 16 vCPUs (AMD EPYC).", "the ground state of a slab in VASP, in PBEsol and then r²SCAN and then HSE06 (74 atoms): 382 s on 16 vCPUs (AMD EPYC).", "a core hole of a slab in VASP, in PBEsol and then r²SCAN, 3 runs (74 atoms): 164 to 254 s each on 16 vCPUs (AMD EPYC).", "a core hole of a slab in VASP, in PBEsol and then r²SCAN and then HSE06, 3 runs (74 atoms): 253 to 388 s each on 16 vCPUs (AMD EPYC)."]}